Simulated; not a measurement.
{"film": "amorphous InGaZnO₄ of low density (5.24 g/cm³)", "defect": "one added H", "series": "Added H atoms in amorphous InGaZnO₄ of low density (5.24 g/cm³), from site to site", "method": "Plane-wave PAW DFT in our DFT code, at the one k-point (¼, ¼, ¼) and at the film's own fixed lattice. r²SCAN found the structures, with the middle of a smooth cutoff at 330 eV in the searches and then at 540 eV. HSE06, DD-PBE0 and HISS are single points at those structures, at 510 eV. DD-PBE0 has 1/ε∞ = 0.307 of exact exchange, by the film's calculated ε∞, and HISS is a double range-separated hybrid. An even number of electrons was relaxed without spin, and then tested for a lower magnetic state in r²SCAN, but in the hybrids only at saddles with a narrow gap. \"HSE06, relaxed\" is no single point, but has each structure converged again in HSE06. At each charge DFT relaxed starting structures about the site, and for a full shell that stayed there a learned potential proposed more. The lowest form at the site was taken, which needn't be the lowest in the cell. Where hops were searched, it then settled, step by step, into any lower minimum that it reaches with its electrons kept, either over less than 0.2 eV or, if that minimum is no hop away, by a way no higher than its lowest hop. Values are for the settled form unless they say otherwise. H was searched throughout one sphere, of radius 3.5 Å about an O, so its forms lie at different places. At +1 it's a hydroxyl. At −1 it was searched as H⁻ on metal, and separately as a hydroxyl beside two electrons that metals trap within 4.2 Å of the H, and a level takes the lower of those in each method unless it says otherwise. That second search mostly began by drawing two metals together as the O between them made way. It had no learned potential, hops or settling, so how fast its form arises is unknown, and charge 0 wasn't started from it. A hop moves an O or H by over 1.5 Å to another site, or changes what an H is bonded to. It keeps any trapped electrons at every minimum and saddle on its way, and in r²SCAN has a barrier back of at least 0.15 eV. Its barrier is r²SCAN's highest saddle over the start, with no zero-point energy or correction for images. Where it has several, those within 0.1 eV of that one were tested too, and some lower ones, as where its prefactor is large. Its rate adds the waiting time over any of them that lengthens the wait by a quarter or more in some method. An untested one may still be the slowest. A rate is along that one way, and counts no time in any minimum but the start. A hop's end may fall further. A single hop may be undone, so these aren't the activation energies of diffusion. Climbing-image nudged elastic bands (NEBs) ran towards the likeliest neighbouring minima. A saddle was sought at each hump, and any that converged was relaxed down both sides, until saddles, or NEBs with no hump, joined the two ends, or a few rounds had run. The lowest hops found are given, with each sort of end in turn. Rates are from harmonic transition-state theory with quantum modes and no thermal expansion, times Skodje and Truhlar's tunnelling factor for a parabolic barrier. A prefactor is one saddle's rate divided by exp(−barrier/kT), so it includes the zero-point energy, which the barrier leaves out. Every method's rate has r²SCAN's prefactor, in which any other mode within 15 cm⁻¹ of zero counts as 15. The modes are the whole cell's, at the lower cutoff. Structures and charges are r²SCAN's. In, Ga and Zn count as bonded to O within 2.65, 2.35 and 2.5 Å, and to H within 2.45, 2.2 and 2.25. A bond to O is broken or made if it passes that by 0.15 Å on both sides. Coordinates are in Å from the O, the vacant site, the H or the middle of two H.", "film's_making": "The film is modelled by 8 cubic, periodic and stoichiometric cells of 168 atoms, with no surface and no hydrogen of their own. A learned potential cooled each from a melt, at 10 K/ps from 1,900 to 700 K, in a swollen box that it then released, which left it less dense, with wider voids. r²SCAN relaxed the cells to zero pressure, though a cube keeps a shear stress of about 1 GPa, and aged them: it put a vacancy (neutral, and +2) or a proton at each O, or a hydride beside each metal atom, relaxed, undid that and relaxed again, and kept any form that was over 0.04 eV lower with no O–O or metal–metal bond. A wider search can still find lower ones. A sputtered or ALD film isn't made so, and its structure may differ.", "known_errors": "At 34 sites r²SCAN's search was repeated with twice the effort and another seed. Of their 50 lowest barriers, 37 stayed within 0.05 eV. The rest moved by a median of 24%, and three several-fold, mostly as the defect began in another form. At the full cutoff and with opposite finite differences, 12 hops' r²SCAN prefactors moved by 0.08 of a decade (root mean square; 20%), but the harmonic approximation itself wasn't tested. Converged again in cells eight times as large, in r²SCAN at the lower cutoff, 61 barriers moved by 0.10 eV (root mean square; 12% of their mean), and most where the defect rearranges the film widely. Nine more had saddles whose filled level lay over r²SCAN's conduction edge or within 0.3 eV of it, and at least four of those ionised. Even with their electrons kept at the defect, the nine fell by 25% on average (17% in HSE06 at those structures), and two by over 75%. At the same structures, 31 r²SCAN barriers differed in VASP by 0.05 eV (root mean square; 6%). Against the RPA at the same structures, 36 barriers of defects with H were on average 12% lower in r²SCAN, and 7 to 8% in HSE06 and DD-PBE0, while HISS's scattered by 12%. For 24 of bare vacancies, the root mean square difference was 5% in HSE06 and DD-PBE0, 10% in r²SCAN and 14% in HISS. ", "lab_check": "We found no measurement of single hops in a film, or of H⁻'s, so only H⁺'s long-range diffusion was tested. For H⁺ in crystalline In₂O₃, HSE06's diffusivity at 450 °C was 6 times the measured one, within our bar of 30 times, but its activation energy was 44% (0.21 eV) too high, which misses our bar of 25%. In amorphous InGaZnO₄, HSE06's diffusivity (a geometric mean of eight cells) was off from four measured ones by a factor of 12 (from the logarithms' root mean square), within the bar of 30, being about 12 times too low at 100 °C and 19 times too high at 400. Its activation energy was 54% (0.44 eV) over the slope through those four, which misses the bar of 25%, and the other methods' were 46 to 68% over. The search was widened after the first comparison, in which HSE06 had a factor of 14 and 61%. The four are from one study, by way of a later paper's figure, of films rich in H whose ratio we took to be 1:1:1, and don't lie on one line: deuterium's slope up to 200 °C is 0.89 eV, and H's from 300 °C is 1.29. In crystalline ZnO, where we set no bar as measured slopes disagree, HSE06's diffusivity at 300 °C was about 85 times two measured ones, which traps may lower. Models of films' anneals and transistors' drift that were built on like calculations have missed their tests against measurements.", "cell": {"atoms": "In24 Ga24 Zn24 O96", "side_Å": 13.34, "film's_density_g/cm³": 5.24}, "site": "cell 8, site 141, an O that was chosen at random, apart from its cell's others", "charges": [{"charge": "+1", "start": {"hydrogen_is": "a hydroxyl", "hydrogen": [{"nearest_O_Å": 0.969, "next_O_Å": 2.36, "between_those_O_Å": 3.09, "nearest_O's_metals": "Ga at 1.84 Å (4 O), Zn at 1.99 Å (4 O)", "Bader_charge_e": 0.62}]}, "search": "30 relaxations at neighbouring places, 43 NEBs and 54 saddles", "hops": [{"hop": "the proton moves to another O", "saddles_on_the_way": 4, "at_the_highest": "a rearrangement on the way", "H_moves_Å": [1.78], "film's_change": {"furthest_move": "Zn by 2.28 Å", "move_over_0.5_Å": "4 Zn, 1 In and 9 O", "bonds_broken": "2 In–O, 1 Ga–O and 5 Zn–O", "bonds_made": "5 In–O and 2 Zn–O"}, "saddle": {"its_unstable_mode_moves_most": "In", "hydrogen": [{"nearest_O_Å": 0.975, "next_O_Å": 2.21, "between_those_O_Å": 3.0, "nearest_O's_metals": "Ga at 1.90 Å (4 O), In at 2.16 Å (5 O)", "Bader_charge_e": 0.61}], "moving_O's_metals": "Zn at 1.92 Å (3 O), Zn at 1.96 Å (4 O), Zn at 1.99 Å (4 O)", "atoms_within_3.5_Å_of_the_moving_O_xyz": "O 0.00 0.00 0.00; Zn 1.26 -0.77 -1.22; Zn -1.15 0.67 -1.45; Zn -1.11 -1.63 0.24; O -1.71 -1.34 -1.81; In -0.23 2.41 1.61; O -1.93 1.44 2.04; O -0.18 1.67 -2.77; O 0.65 -2.50 -1.98; O -2.78 -1.18 1.30; Zn -1.67 -0.25 2.88; O -0.34 -3.09 1.46; O 2.61 0.03 -2.23; O -3.09 0.81 -1.29; O 0.04 -0.92 3.33", "imaginary_wavenumber_cm⁻¹": 62}, "end": {"hydrogen_is": "a hydroxyl", "hydrogen": [{"nearest_O_Å": 0.975, "next_O_Å": 2.21, "between_those_O_Å": 3.07, "nearest_O's_metals": "Ga at 1.89 Å (4 O), In at 2.13 Å (5 O)", "Bader_charge_e": 0.62}]}, "end_over_the_start_eV": {"r²SCAN": 1.14, "HSE06": 0.97, "DD-PBE0": 0.89, "HISS": 0.67, "HSE06, relaxed": 0.97}, "barrier_eV": {"r²SCAN": 1.74, "HSE06": 1.61, "DD-PBE0": 1.61, "HISS": 1.54, "HSE06, relaxed": 1.62}, "barrier's_range_across_methods": {"eV": 0.2, "percent_of_their_mean": 13}, "zero-point_change_eV": 0.05, "other_saddles_that_slow_it": [{"over_r²SCAN's_highest_eV": {"r²SCAN": -0.15, "HSE06": -0.1, "DD-PBE0": -0.08, "HISS": -0.04}, "imaginary_wavenumber_cm⁻¹": 75, "zero-point_change_eV": 0.03, "prefactor_THz": {"100 °C": 1.5, "250 °C": 1.8, "400 °C": 1.9}}], "rates": {"100 °C": {"prefactor_THz": 1.1, "log10_of_the_rate_per_second": {"r²SCAN": -11.5, "HSE06": -9.7, "DD-PBE0": -9.7, "HISS": -8.8, "HSE06, relaxed": -9.8}, "range_in_decades": 2.7, "H's_rate_over_D's": 1.0}, "250 °C": {"prefactor_THz": 1.4, "log10_of_the_rate_per_second": {"r²SCAN": -4.6, "HSE06": -3.4, "DD-PBE0": -3.4, "HISS": -2.8, "HSE06, relaxed": -3.5}, "range_in_decades": 1.9, "H's_rate_over_D's": 1.0}, "400 °C": {"prefactor_THz": 1.6, "log10_of_the_rate_per_second": {"r²SCAN": -0.9, "HSE06": 0.1, "DD-PBE0": 0.1, "HISS": 0.5, "HSE06, relaxed": 0.0}, "range_in_decades": 1.4, "H's_rate_over_D's": 1.0}}, "notes": ["Its rates, and H's over D's (in r²SCAN), count the other saddle given too, while the barrier and the prefactor beside them are those of r²SCAN's highest alone. A height over it is from single points at both saddles, as the search left them, with spin tested only at a narrow gap. Relaxed HSE06 takes HSE06's."]}], "notes": ["The search ended while the defect was still finding lower forms, so few of this one's hops were tried."]}, {"charge": "−1", "start": {"hydrogen_is": "H on metal", "hydrogen": [{"nearest_O_Å": 2.501, "its_metals": "Ga at 1.62 Å (4 O)", "Bader_charge_e": -0.45}]}, "search": "60 relaxations at neighbouring places, 29 NEBs and 37 saddles", "ionising": "It can give electrons to the conduction band, as it becomes a hydroxyl. In r²SCAN the lowest such way found has its top 1.19 eV over the start. That is only an upper bound, and has no rate, since the band lies well over its true edge at this k-point.", "hops": [{"hop": "H moves among the metals", "saddles_on_the_way": 3, "H_moves_Å": [4.78], "film's_change": {"furthest_move": "O by 1.01 Å", "move_over_0.5_Å": "5 O and 1 In", "bonds_broken": "3 In–O", "bonds_made": "2 In–O"}, "saddle": {"its_unstable_mode_moves_most": "H", "hydrogen": [{"nearest_O_Å": 2.266, "its_metals": "In at 1.75 Å (5 O), Zn at 1.85 Å (4 O)", "Bader_charge_e": -0.37}], "atoms_within_3.5_Å_of_the_moving_H_xyz": "H 0.00 0.00 0.00; In 0.55 -1.40 0.90; Zn -1.77 0.51 0.13; O -0.92 1.76 -1.09; O 2.08 0.46 -0.82; O -1.49 -0.45 1.79; In 0.55 1.00 -2.33; O 0.79 -2.30 -1.14; O -0.96 -0.57 -2.76; O 1.00 -1.09 2.95; In -0.41 0.61 3.24; Ga -0.58 -2.32 -2.35; In 2.81 -1.43 -1.26; O -3.29 -0.23 -1.00", "imaginary_wavenumber_cm⁻¹": 156}, "end": {"hydrogen_is": "H on metal", "hydrogen": [{"nearest_O_Å": 2.438, "its_metals": "In at 1.81 Å (5 O), In at 2.10 Å (5 O)", "Bader_charge_e": -0.43}]}, "end_over_the_start_eV": {"r²SCAN": -0.08, "HSE06": -0.08, "DD-PBE0": -0.07, "HISS": -0.05, "HSE06, relaxed": -0.11}, "barrier_eV": {"r²SCAN": 0.3, "HSE06": 0.35, "DD-PBE0": 0.38, "HISS": 0.42, "HSE06, relaxed": 0.34}, "barrier's_range_across_methods": {"eV": 0.11, "percent_of_their_mean": 32}, "zero-point_change_eV": -0.01, "rates": {"100 °C": {"prefactor_THz": 2.2, "log10_of_the_rate_per_second": {"r²SCAN": 8.2, "HSE06": 7.7, "DD-PBE0": 7.3, "HISS": 6.7, "HSE06, relaxed": 7.7}, "range_in_decades": 1.5, "H's_rate_over_D's": 1.1}, "250 °C": {"prefactor_THz": 2.2, "log10_of_the_rate_per_second": {"r²SCAN": 9.4, "HSE06": 9.0, "DD-PBE0": 8.7, "HISS": 8.3, "HSE06, relaxed": 9.1}, "range_in_decades": 1.1, "H's_rate_over_D's": 1.1}, "400 °C": {"prefactor_THz": 2.3, "log10_of_the_rate_per_second": {"r²SCAN": 10.1, "HSE06": 9.8, "DD-PBE0": 9.5, "HISS": 9.2, "HSE06, relaxed": 9.8}, "range_in_decades": 0.8, "H's_rate_over_D's": 1.1}}}, {"hop": "H moves among the metals", "saddles_on_the_way": 2, "H_moves_Å": [4.16], "film's_change": {"furthest_move": "O by 0.85 Å", "move_over_0.5_Å": "6 O", "bonds_broken": "2 In–O and 1 Ga–O", "bonds_made": "1 Zn–O"}, "saddle": {"its_unstable_mode_moves_most": "H", "hydrogen": [{"nearest_O_Å": 2.255, "its_metals": "Zn at 1.64 Å (4 O), Zn at 1.89 Å (4 O)", "Bader_charge_e": -0.43}], "atoms_within_3.5_Å_of_the_moving_H_xyz": "H 0.00 0.00 0.00; Zn 0.77 -0.96 1.08; Zn 1.23 1.23 -0.73; O -0.16 0.79 -2.11; O -1.19 -1.12 1.76; O 2.31 0.58 0.69; Ga -1.31 1.88 -1.19; Zn -2.54 -0.02 0.90; O -0.05 2.76 -0.12; O 0.42 -2.94 0.27; O -2.88 1.40 -0.37; In -1.65 -2.92 0.79", "imaginary_wavenumber_cm⁻¹": 104}, "end": {"hydrogen_is": "H on metal", "hydrogen": [{"nearest_O_Å": 2.37, "its_metals": "Ga at 1.66 Å (4 O), Zn at 1.84 Å (4 O)", "Bader_charge_e": -0.45}]}, "end_over_the_start_eV": {"r²SCAN": -0.04, "HSE06": 0.09, "DD-PBE0": 0.14, "HISS": 0.22, "HSE06, relaxed": 0.08}, "barrier_eV": {"r²SCAN": 0.5, "HSE06": 0.63, "DD-PBE0": 0.67, "HISS": 0.73, "HSE06, relaxed": 0.63}, "barrier's_range_across_methods": {"eV": 0.23, "percent_of_their_mean": 36}, "zero-point_change_eV": -0.05, "rates": {"100 °C": {"prefactor_THz": 9.8, "log10_of_the_rate_per_second": {"r²SCAN": 6.2, "HSE06": 4.4, "DD-PBE0": 3.9, "HISS": 3.1, "HSE06, relaxed": 4.5}, "range_in_decades": 3.1, "H's_rate_over_D's": 1.1}, "250 °C": {"prefactor_THz": 8.2, "log10_of_the_rate_per_second": {"r²SCAN": 8.1, "HSE06": 6.8, "DD-PBE0": 6.5, "HISS": 5.8, "HSE06, relaxed": 6.8}, "range_in_decades": 2.2, "H's_rate_over_D's": 1.1}, "400 °C": {"prefactor_THz": 7.5, "log10_of_the_rate_per_second": {"r²SCAN": 9.1, "HSE06": 8.1, "DD-PBE0": 7.9, "HISS": 7.4, "HSE06, relaxed": 8.1}, "range_in_decades": 1.7, "H's_rate_over_D's": 1.1}}}], "notes": ["It also shifts to and from a neighbouring place, over less than 0.2 eV and with too low a barrier back to count as a hop."]}], "note_on_the_runs": "A run of rough relaxations has up to four, with the time of all and the steps of the longest.", "run_times": ["rough r²SCAN relaxations of a search, in our DFT code, 22 runs (169 atoms): 110 to 740 s each on 8 vCPUs (AMD EPYC, Intel Xeon).", "rough r²SCAN bands, with their saddles and descents, in our DFT code, 72 runs (169 atoms): 94 to 2,277 s each on 8 vCPUs (AMD EPYC).", "rough r²SCAN relaxations of a search, in our DFT code, 3 runs (169 atoms): 273 to 479 s each on 4 vCPUs (AMD EPYC).", "r²SCAN saddle search and single point, in our DFT code, 4 runs (169 atoms): 203 to 697 s each on 8 vCPUs (AMD EPYC, Intel Xeon).", "single points in HSE06, DD-PBE0, HISS, with the search for lower states, in our DFT code, 2 runs (169 atoms): 42 to 47 s each on one H100.", "HSE06 saddle search and single point, in our DFT code (169 atoms): 29 s on one H100.", "r²SCAN relaxation and single point, in our DFT code, 3 runs (169 atoms): 176 to 265 s each on 8 vCPUs (AMD EPYC).", "HSE06 relaxation and single point, in our DFT code (169 atoms): 24 s on one H100.", "the whole cell's rough r²SCAN force constants, by finite differences, in our DFT code, 3 runs (169 atoms): 191 to 219 s each on one H100.", "single points in HSE06, DD-PBE0, HISS, with the search for lower states, in our DFT code, 4 runs (169 atoms): 43 to 106 s each on one H200.", "HSE06 saddle search and single point, in our DFT code, 2 runs (169 atoms): 34 to 37 s each on one H200.", "HSE06 relaxation and single point, in our DFT code, 2 runs (169 atoms): 24 to 27 s each on one H200.", "the whole cell's rough r²SCAN force constants, by finite differences, in our DFT code, 3 runs (169 atoms): 181 to 197 s each on one H200.", "single points in r²SCAN, HSE06, DD-PBE0, HISS, with the search for lower states, in our DFT code, 2 runs (169 atoms): 42 to 55 s each on one H100."]}